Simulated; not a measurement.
{"series": "Core levels after a step on several surfaces: CCTBA dissociates at its Co–C bond", "what_changes": "the surface", "about": "These values are gathered from the members' own records, and the series may have further members that aren't given here. A pair of members is compared in the methods that have both. The methods disagree on it if two put it in opposite orders, each by more than any stated margin, and it's otherwise too close to tell if one is within that margin. Signs are counted likewise. A percentage is null where the mean size is within the margin. Agreement between methods doesn't show that they're right.", "quantities": [{"quantity": "Co 2p3/2 binding energy from the Fermi level, in eV", "methods_and_checks": ["Plane-wave PAW DFT in VASP 6.6.1, as the difference of total energies with and without a core hole, corrected on a surface for the hole's periodic images. Each functional takes the same structure, which r²SCAN+rVV10 in our DFT code relaxed, mostly from a learned potential's proposal. Each element's binding energies are tied to one measured line, so the functionals' agreement on their size shows little, and it's their changes between members that test them. The runs have a frozen core, and on our test molecules r²SCAN's 2p shifts of Al, Si, P and S were on average 6 to 7% larger than all-electron PySCF's, by up to 0.6 eV, and some metals' were off by as large a share or more. A small shift whose initial- and final-state parts nearly cancel can be off by a larger one. A member with unlike atoms of an element gives the sort that its note names. Unless the quantity names an element, that atom can be of another element from one member to the next, as the one that binds comes first. Outside metals each face has its own zero, its vacuum level, so a change of binding energy between faces includes that of their potentials, and spectra wouldn't show it as it stands. Members can differ in their site and coverage, and their own records have the known errors."], "members": [{"member": "bare Al(111)", "note": "2p3/2 of Co in C11H10Co2O5, bonded to 4 C, and to 3 Al of the surface; its sort is unchecked against measurements", "r²SCAN": 779.73, "RPBE": 779.73, "PBEsol": 779.72}, {"member": "bare Co(0001)", "note": "2p3/2 of Co in C11H10Co2O5, bonded to 4 C, and to 4 Co of the surface; its own record has a doubt; its sort is unchecked against measurements", "r²SCAN": 778.98, "RPBE": 779.0, "PBEsol": 779.0}, {"member": "bare Cu(111)", "note": "2p3/2 of Co in C11H10Co2O5, bonded to 4 C, and to 3 Cu of the surface; its sort is unchecked against measurements", "r²SCAN": 779.29, "RPBE": 779.32, "PBEsol": 779.3}, {"member": "bare Ir(111)", "note": "2p3/2 of Co in C11H10Co2O5, bonded to 4 C and Co, and to Ir of the surface; its sort is unchecked against measurements", "r²SCAN": 778.63, "RPBE": 778.7, "PBEsol": 778.72}, {"member": "bare Mo(110)", "note": "2p3/2 of Co in C11H10Co2O5, bonded to 4 C and Co, and to 2 Mo of the surface; its sort is unchecked against measurements", "r²SCAN": 778.96, "RPBE": 779.01, "PBEsol": 779.02}, {"member": "bare Pt(111)", "note": "2p3/2 of Co in C11H10Co2O5, bonded to 4 C, and to 2 Pt of the surface; its own record has a doubt; its sort is unchecked against measurements", "r²SCAN": 778.89, "RPBE": 778.91, "PBEsol": 778.92}, {"member": "bare TiN(100)", "note": "2p3/2 of Co in C11H10Co2O5, bonded to 5 C and Co, and to Ti of the surface; its sort is unchecked against measurements", "r²SCAN": 780.1, "RPBE": 780.03, "PBEsol": 779.99}, {"member": "bare W(110)", "note": "2p3/2 of Co in C11H10Co2O5, bonded to 4 C and Co, and to 2 W of the surface; its sort is unchecked against measurements", "r²SCAN": 778.88, "RPBE": 778.94, "PBEsol": 778.95}], "agreement": {"margin": 0.1, "all methods": {"on_each_member's_sign": {"agree": 8, "disagree": 0}, "on_each_pair's_order": {"agree": 22, "disagree": 0, "too_close_to_tell": 6}}, "RPBE against r²SCAN": {"on_each_member's_sign": {"agree": 8, "disagree": 0}, "on_each_pair's_order": {"agree": 22, "disagree": 0, "too_close_to_tell": 6}, "mean_difference": 0.0225, "mean_absolute_difference_as_percent_of_the_mean_size": 0.0, "mean_absolute_difference_in_changes_between_members_as_percent_of_their_mean_size": 8.8}, "PBEsol against r²SCAN": {"on_each_member's_sign": {"agree": 8, "disagree": 0}, "on_each_pair's_order": {"agree": 22, "disagree": 0, "too_close_to_tell": 6}, "mean_difference": 0.02, "mean_absolute_difference_as_percent_of_the_mean_size": 0.0, "mean_absolute_difference_in_changes_between_members_as_percent_of_their_mean_size": 12.4}}}, {"quantity": "C 1s binding energy from the Fermi level, in eV", "methods_and_checks": ["Plane-wave PAW DFT in VASP 6.6.1, as the difference of total energies with and without a core hole, corrected on a surface for the hole's periodic images. Each functional takes the same structure, which r²SCAN+rVV10 in our DFT code relaxed, mostly from a learned potential's proposal. Each element's binding energies are tied to one measured line, so the functionals' agreement on their size shows little, and it's their changes between members that test them. The runs have a frozen core, and on our test molecules r²SCAN's 2p shifts of Al, Si, P and S were on average 6 to 7% larger than all-electron PySCF's, by up to 0.6 eV, and some metals' were off by as large a share or more. A small shift whose initial- and final-state parts nearly cancel can be off by a larger one. A member with unlike atoms of an element gives the sort that its note names. Unless the quantity names an element, that atom can be of another element from one member to the next, as the one that binds comes first. Outside metals each face has its own zero, its vacuum level, so a change of binding energy between faces includes that of their potentials, and spectra wouldn't show it as it stands. Members can differ in their site and coverage, and their own records have the known errors."], "members": [{"member": "bare Al(111)", "note": "1s of C in CO, bonded to O, and to Al of the surface; its sort is unchecked against measurements", "r²SCAN": 285.77, "RPBE": 285.56, "PBEsol": 285.78}, {"member": "bare Co(0001)", "note": "1s of C in C11H10Co2O5, bonded to O and Co, and to 3 Co of the surface; its sort is unchecked against measurements", "r²SCAN": 285.53, "RPBE": 285.44, "PBEsol": 285.64}, {"member": "bare Cu(111)", "note": "1s of C in CO, bonded to O, and to 3 Cu of the surface; its sort is unchecked against measurements", "r²SCAN": 285.62, "RPBE": 285.52, "PBEsol": 285.76}, {"member": "bare Ir(111)", "note": "1s of C in CO, bonded to O, and to 3 Ir of the surface; its sort is unchecked against measurements", "r²SCAN": 285.45, "RPBE": 285.41, "PBEsol": 285.6}, {"member": "bare Mo(110)", "note": "1s of C in C11H10Co2O5, bonded to O and Co, and to 3 Mo of the surface; its sort is unchecked against measurements", "r²SCAN": 284.65, "RPBE": 284.69, "PBEsol": 284.92}, {"member": "bare Pt(111)", "note": "1s of C in CO, bonded to O, and to 3 Pt of the surface; its own record has a doubt; its sort is unchecked against measurements", "r²SCAN": 285.74, "RPBE": 285.68, "PBEsol": 285.87}, {"member": "bare TiN(100)", "note": "1s of C in CO, bonded to O, and to Ti of the surface; its sort is unchecked against measurements", "r²SCAN": 285.92, "RPBE": 285.71, "PBEsol": 285.97}, {"member": "bare W(110)", "note": "1s of C in C11H10Co2O5, bonded to O and Co, and to 4 W of the surface; its sort is unchecked against measurements", "r²SCAN": 284.49, "RPBE": 284.56, "PBEsol": 284.77}], "agreement": {"margin": 0.1, "all methods": {"on_each_member's_sign": {"agree": 8, "disagree": 0}, "on_each_pair's_order": {"agree": 23, "disagree": 0, "too_close_to_tell": 5}}, "RPBE against r²SCAN": {"on_each_member's_sign": {"agree": 8, "disagree": 0}, "on_each_pair's_order": {"agree": 23, "disagree": 0, "too_close_to_tell": 5}, "mean_difference": -0.075, "mean_absolute_difference_as_percent_of_the_mean_size": 0.0, "mean_absolute_difference_in_changes_between_members_as_percent_of_their_mean_size": 20.6}, "PBEsol against r²SCAN": {"on_each_member's_sign": {"agree": 8, "disagree": 0}, "on_each_pair's_order": {"agree": 23, "disagree": 0, "too_close_to_tell": 5}, "mean_difference": 0.143, "mean_absolute_difference_as_percent_of_the_mean_size": 0.0, "mean_absolute_difference_in_changes_between_members_as_percent_of_their_mean_size": 18.8}}}, {"quantity": "O 1s binding energy from the Fermi level, in eV", "methods_and_checks": ["Plane-wave PAW DFT in VASP 6.6.1, as the difference of total energies with and without a core hole, corrected on a surface for the hole's periodic images. Each functional takes the same structure, which r²SCAN+rVV10 in our DFT code relaxed, mostly from a learned potential's proposal. Each element's binding energies are tied to one measured line, so the functionals' agreement on their size shows little, and it's their changes between members that test them. The runs have a frozen core, and on our test molecules r²SCAN's 2p shifts of Al, Si, P and S were on average 6 to 7% larger than all-electron PySCF's, by up to 0.6 eV, and some metals' were off by as large a share or more. A small shift whose initial- and final-state parts nearly cancel can be off by a larger one. A member with unlike atoms of an element gives the sort that its note names. Unless the quantity names an element, that atom can be of another element from one member to the next, as the one that binds comes first. Outside metals each face has its own zero, its vacuum level, so a change of binding energy between faces includes that of their potentials, and spectra wouldn't show it as it stands. Members can differ in their site and coverage, and their own records have the known errors."], "members": [{"member": "bare Al(111)", "note": "1s of O in C11H10Co2O5, bonded to C; its sort is unchecked against measurements", "r²SCAN": 532.94, "RPBE": 532.82, "PBEsol": 532.95}, {"member": "bare Co(0001)", "note": "1s of O in C11H10Co2O5, bonded to C, and to Co of the surface; its sort is unchecked against measurements", "r²SCAN": 531.08, "RPBE": 531.03, "PBEsol": 531.15}, {"member": "bare Cu(111)", "note": "1s of O in C11H10Co2O5, bonded to C; the mean of 4 at 531.87 and 1 at 533.10 in r²SCAN; its own record has a doubt; its sort is unchecked against measurements", "r²SCAN": 532.12, "RPBE": 532.07, "PBEsol": 532.16}, {"member": "bare Ir(111)", "note": "1s of O in CO, bonded to C; its sort is unchecked against measurements", "r²SCAN": 530.1, "RPBE": 530.12, "PBEsol": 530.24}, {"member": "bare Mo(110)", "note": "1s of O in C11H10Co2O5, bonded to C, and to 3 Mo of the surface; its sort is unchecked against measurements", "r²SCAN": 531.9, "RPBE": 531.89, "PBEsol": 532.09}, {"member": "bare Pt(111)", "note": "1s of O in CO, bonded to C; its own record has a doubt; its sort is unchecked against measurements", "r²SCAN": 530.35, "RPBE": 530.38, "PBEsol": 530.48}, {"member": "bare TiN(100)", "note": "1s of O in C11H10Co2O5, bonded to C, and to Ti of the surface; the mean of 1 at 532.39 and 3 at 533.00 in r²SCAN; its sort is unchecked against measurements", "r²SCAN": 532.85, "RPBE": 532.67, "PBEsol": 532.8}, {"member": "bare W(110)", "note": "1s of O in C11H10Co2O5, bonded to C, and to 3 W of the surface; its sort is unchecked against measurements", "r²SCAN": 532.14, "RPBE": 532.13, "PBEsol": 532.31}], "agreement": {"margin": 0.1, "all methods": {"on_each_member's_sign": {"agree": 8, "disagree": 0}, "on_each_pair's_order": {"agree": 25, "disagree": 0, "too_close_to_tell": 3}}, "RPBE against r²SCAN": {"on_each_member's_sign": {"agree": 8, "disagree": 0}, "on_each_pair's_order": {"agree": 26, "disagree": 0, "too_close_to_tell": 2}, "mean_difference": -0.0463, "mean_absolute_difference_as_percent_of_the_mean_size": 0.0, "mean_absolute_difference_in_changes_between_members_as_percent_of_their_mean_size": 6.5}, "PBEsol against r²SCAN": {"on_each_member's_sign": {"agree": 8, "disagree": 0}, "on_each_pair's_order": {"agree": 25, "disagree": 0, "too_close_to_tell": 3}, "mean_difference": 0.0875, "mean_absolute_difference_as_percent_of_the_mean_size": 0.0, "mean_absolute_difference_in_changes_between_members_as_percent_of_their_mean_size": 7.9}}}, {"quantity": "shift from the substrate's own line, of a surface atom that the species has changed, in eV", "methods_and_checks": ["Plane-wave PAW DFT in VASP 6.6.1, as the difference of total energies with and without a core hole, corrected on a surface for the hole's periodic images. Each functional takes the same structure, which r²SCAN+rVV10 in our DFT code relaxed, mostly from a learned potential's proposal. Each element's binding energies are tied to one measured line, so the functionals' agreement on their size shows little, and it's their changes between members that test them. The runs have a frozen core, and on our test molecules r²SCAN's 2p shifts of Al, Si, P and S were on average 6 to 7% larger than all-electron PySCF's, by up to 0.6 eV, and some metals' were off by as large a share or more. A small shift whose initial- and final-state parts nearly cancel can be off by a larger one. A member with unlike atoms of an element gives the sort that its note names. Unless the quantity names an element, that atom can be of another element from one member to the next, as the one that binds comes first. Outside metals each face has its own zero, its vacuum level, so a change of binding energy between faces includes that of their potentials, and spectra wouldn't show it as it stands. Members can differ in their site and coverage, and their own records have the known errors."], "members": [{"member": "bare Al(111)", "note": "2p3/2 of surface Al bonded to 9 Al, and to C of the species; its sort is unchecked against measurements", "r²SCAN": 0.26, "RPBE": 0.27, "PBEsol": 0.25}, {"member": "bare Co(0001)", "note": "2p3/2 of surface Co bonded to 9 Co, and to C and Co of the species; its own record has a doubt; its sort is unchecked against measurements", "r²SCAN": 0.0, "RPBE": -0.01, "PBEsol": -0.03}, {"member": "bare Cu(111)", "note": "2p3/2 of surface Cu bonded to 9 Cu, and to C of the species; its sort is unchecked against measurements", "r²SCAN": 0.26, "RPBE": 0.25, "PBEsol": 0.25}, {"member": "bare Ir(111)", "note": "4f7/2 of surface Ir bonded to 9 Ir, and to C of the species; its sort is unchecked against measurements", "r²SCAN": -0.4, "RPBE": -0.39, "PBEsol": -0.38}, {"member": "bare Mo(110)", "note": "3d5/2 of surface Mo bonded to 10 Mo, and to C and Co of the species; its sort is unchecked against measurements", "r²SCAN": -0.1, "RPBE": -0.12, "PBEsol": -0.13}, {"member": "bare Pt(111)", "note": "4f7/2 of surface Pt bonded to 9 Pt, and to C of the species; the mean of 3 at 0.16 and 3 at 0.69 in r²SCAN; its own record has a doubt; its sort is unchecked against measurements", "r²SCAN": 0.42, "RPBE": 0.37, "PBEsol": 0.35}, {"member": "bare TiN(100)", "note": "2p3/2 of surface Ti bonded to 5 N, and to O of the species; its sort is unchecked against measurements", "r²SCAN": 0.29, "RPBE": 0.24, "PBEsol": 0.23}, {"member": "bare W(110)", "note": "4f7/2 of surface W bonded to 10 W, and to C and Co of the species; its sort is unchecked against measurements", "r²SCAN": -0.21, "RPBE": -0.21, "PBEsol": -0.21}, {"member": "bare monoclinic HfO₂(-111)", "note": "4f7/2 of surface Hf bonded to 6 O, and to O of the species; its sort is unchecked against measurements", "r²SCAN": 0.13, "HSE06": 0.16, "PBEsol": 0.13}, {"member": "bare α-Al₂O₃(0001)", "note": "1s of surface O bonded to 3 Al, and to Co of the species; its own record has a doubt; its sort is unchecked against measurements", "r²SCAN": -0.09, "HSE06": -0.06, "PBEsol": -0.07}], "agreement": {"margin": 0.1, "all methods": {"on_each_member's_sign": {"agree": 7, "disagree": 0, "too_close_to_tell": 3}, "on_each_pair's_order": {"agree": 35, "disagree": 0, "too_close_to_tell": 10}}, "PBEsol against r²SCAN": {"on_each_member's_sign": {"agree": 7, "disagree": 0, "too_close_to_tell": 3}, "on_each_pair's_order": {"agree": 35, "disagree": 0, "too_close_to_tell": 10}, "mean_difference": -0.017, "mean_absolute_difference_as_percent_of_the_mean_size": 11.6, "mean_absolute_difference_in_changes_between_members_as_percent_of_their_mean_size": 11.6}, "RPBE against r²SCAN": {"on_each_member's_sign": {"agree": 6, "disagree": 0, "too_close_to_tell": 2}, "on_each_pair's_order": {"agree": 22, "disagree": 0, "too_close_to_tell": 6}, "mean_difference": -0.015, "mean_absolute_difference_as_percent_of_the_mean_size": 8.2, "mean_absolute_difference_in_changes_between_members_as_percent_of_their_mean_size": 8.1}, "HSE06 against r²SCAN": {"on_each_member's_sign": {"agree": 1, "disagree": 0, "too_close_to_tell": 1}, "on_each_pair's_order": {"agree": 1, "disagree": 0}, "mean_difference": 0.03, "mean_absolute_difference_as_percent_of_the_mean_size": 27.3, "mean_absolute_difference_in_changes_between_members_as_percent_of_their_mean_size": 0.0}}}, {"quantity": "Co 2p3/2 binding energy from the clean face's vacuum level, in eV", "methods_and_checks": ["Plane-wave PAW DFT in VASP 6.6.1, as the difference of total energies with and without a core hole, corrected on a surface for the hole's periodic images. Each functional takes the same structure, which r²SCAN+rVV10 in our DFT code relaxed, mostly from a learned potential's proposal. Each element's binding energies are tied to one measured line, so the functionals' agreement on their size shows little, and it's their changes between members that test them. The runs have a frozen core, and on our test molecules r²SCAN's 2p shifts of Al, Si, P and S were on average 6 to 7% larger than all-electron PySCF's, by up to 0.6 eV, and some metals' were off by as large a share or more. A small shift whose initial- and final-state parts nearly cancel can be off by a larger one. A member with unlike atoms of an element gives the sort that its note names. Unless the quantity names an element, that atom can be of another element from one member to the next, as the one that binds comes first. Outside metals each face has its own zero, its vacuum level, so a change of binding energy between faces includes that of their potentials, and spectra wouldn't show it as it stands. Members can differ in their site and coverage, and their own records have the known errors."], "members": [{"member": "bare monoclinic HfO₂(-111)", "note": "2p3/2 of Co in C11H10Co2O5, bonded to 4 C and Co, and to O of the surface; its sort is unchecked against measurements", "r²SCAN": 785.96, "HSE06": 785.87, "PBEsol": 785.91}, {"member": "bare α-Al₂O₃(0001)", "note": "2p3/2 of Co in C11H10Co2O5, bonded to 4 C and Co, and to O of the surface; its own record has a doubt; its sort is unchecked against measurements", "r²SCAN": 785.53, "HSE06": 785.56, "PBEsol": 785.42}], "agreement": {"margin": 0.1, "all methods": {"on_each_member's_sign": {"agree": 2, "disagree": 0}, "on_each_pair's_order": {"agree": 1, "disagree": 0}}, "HSE06 against r²SCAN": {"on_each_member's_sign": {"agree": 2, "disagree": 0}, "on_each_pair's_order": {"agree": 1, "disagree": 0}, "mean_difference": -0.03, "mean_absolute_difference_as_percent_of_the_mean_size": 0.0, "mean_absolute_difference_in_changes_between_members_as_percent_of_their_mean_size": 27.9}, "PBEsol against r²SCAN": {"on_each_member's_sign": {"agree": 2, "disagree": 0}, "on_each_pair's_order": {"agree": 1, "disagree": 0}, "mean_difference": -0.08, "mean_absolute_difference_as_percent_of_the_mean_size": 0.0, "mean_absolute_difference_in_changes_between_members_as_percent_of_their_mean_size": 14.0}}}, {"quantity": "O 1s binding energy from the clean face's vacuum level, in eV", "methods_and_checks": ["Plane-wave PAW DFT in VASP 6.6.1, as the difference of total energies with and without a core hole, corrected on a surface for the hole's periodic images. Each functional takes the same structure, which r²SCAN+rVV10 in our DFT code relaxed, mostly from a learned potential's proposal. Each element's binding energies are tied to one measured line, so the functionals' agreement on their size shows little, and it's their changes between members that test them. The runs have a frozen core, and on our test molecules r²SCAN's 2p shifts of Al, Si, P and S were on average 6 to 7% larger than all-electron PySCF's, by up to 0.6 eV, and some metals' were off by as large a share or more. A small shift whose initial- and final-state parts nearly cancel can be off by a larger one. A member with unlike atoms of an element gives the sort that its note names. Unless the quantity names an element, that atom can be of another element from one member to the next, as the one that binds comes first. Outside metals each face has its own zero, its vacuum level, so a change of binding energy between faces includes that of their potentials, and spectra wouldn't show it as it stands. Members can differ in their site and coverage, and their own records have the known errors."], "members": [{"member": "bare monoclinic HfO₂(-111)", "note": "1s of O in C11H10Co2O5, bonded to C, and to Hf of the surface; its own record has a doubt; its sort is unchecked against measurements. Its energy was slow to settle, probably as electrons drifted into a level that the hole pulls down, so every functional's value may include some or all of that transfer.", "HSE06": 538.88, "PBEsol": 539.01}, {"member": "bare α-Al₂O₃(0001)", "note": "1s of O in C11H10Co2O5, bonded to C; its own record has a doubt; its sort is unchecked against measurements. Its energy was slow to settle, probably as electrons drifted into a level that the hole pulls down, so every functional's value may include some or all of that transfer.", "r²SCAN": 538.28, "HSE06": 538.24, "PBEsol": 538.32}]}]}